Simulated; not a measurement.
{"formula": "HfCoGa", "space_group": "P-62m", "property": "electron–phonon coupling and superconductivity", "method": {"name": "An attempt at harmonic phonons and their coupling to the electrons by linear response in r²SCAN, without spin–orbit coupling", "program": "dft", "known_error": "In our tests, several metals that have been made had an imaginary phonon in PBEsol, and of the 48 that didn't, three had one in r²SCAN."}, "notes": ["The run wasn't on the structure given, but on the one to which it relaxes again in r²SCAN without moments.", "The remaining notes are on the crystal's structure and ground state.", "r²SCAN can give a metal moments that are too large, or that the real one lacks, and can choose the wrong order."], "caution": "The crystal's structure or ground state is in some doubt; see the notes after the results.", "structure": {"cell": {"a": 6.967, "c": 3.229}, "sites": [["Hf", "3f", 0.398, 0, 0], ["Co", "1a", 0, 0, 0], ["Co", "2d", "1/3", "2/3", 0.5], ["Ga", "3g", 0.7329, 0, 0.5]], "relaxed_in": "r²SCAN", "starting_structure": "a calculated one from the Materials Project"}, "values": {"electron_phonon_coupling_lambda": null, "superconducting_temperature_K": null}, "ground_state": {"method": "r²SCAN", "program": "dft", "energy_above_hull_meV_per_atom": 0, "magnetic_order": "ferrimagnetic", "kind_of_order_is_decided_in_this_method": false}, "notes_on_the_results": {"notes": ["No value is given. The ground state has moments, which a run in PBEsol didn't keep, and this calculation is of the crystal without them.", "In r²SCAN it has an imaginary harmonic phonon, of 5.7i meV at q = (0.5, 0, 0.5) in the reciprocal axes of the cell that is given. The crystal may distort, or be held by its atoms' own motion, or the functional may be wrong. In that phonon, Co has 68% of the atoms' mean square displacement and Ga 30%. That displacement is 67% along c and 33% in the plane of a and b. Of the mean square motion between Co and its nearest neighbours (Ga and Hf), 14% is along the bonds and the rest across them.", "The remaining notes are on the crystal's structure and ground state.", "The magnetic order is undecided, since most of the net moment is that of Co spins, alone or in chains or layers, on which the other spins' couplings largely cancel, and no order was obtained that differs only in that these alternate."]}, "run_times": {"this_property": ["r²SCAN single point, 2 runs (9 atoms): 10 s (112 k-points) and 25 s (735 k-points) on 4 vCPUs (AMD EPYC).", "r²SCAN relaxation (9 atoms, 324 k-points, 5 steps): 31 s on 4 vCPUs (AMD EPYC).", "r²SCAN DFPT electron–phonon coupling with its ground state, Boltzmann resistivity and Eliashberg equations, stopped early after an imaginary phonon (9 atoms, 432 k-points, 16-point q-mesh): 4.9 min on 60 vCPUs (Intel Xeon).", "Together these used 5.0 vCPU-hours."]}}